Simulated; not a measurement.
{"formula": "W9CoAl3C3", "space_group": "P6_3/mmc", "property": "plasma frequency and Fermi velocity", "method": {"name": "r²SCAN", "program": "The DFT code and BoltzTraP2 26.3.1", "known_error": "In our tests on 28 metals, its plasma frequencies missed the measured ones by 13% in the median and were mostly too high, most of all in the magnets Fe and FeSn, at 1.7 and 2.6 times the measured."}, "notes": ["BoltzTraP2 interpolated the bands from 1212 irreducible k-points. The sums over the Fermi surface are at 300 K, without spin–orbit coupling. The plasma frequency is Drude's, unscreened. All electrons are taken to have one mean free path λ, which isn't calculated. Correlations that make electrons heavier are left out.", "These are the figures of the magnetic order that is given, and can change much with that order.", "The remaining notes are on the crystal's structure and ground state.", "r²SCAN puts the magnetic metals Cr, Fe and Co too low in energy beside many of their compounds, so one that has been made can seem unstable, most of all where that element is among its competing phases.", "r²SCAN can give a metal moments that are too large, or that the real one lacks, and can choose the wrong order."], "values": {"plasma_frequency_eV": 3.37, "rms_fermi_velocity_1e5_m_per_s": 3.54, "resistivity_times_mean_free_path_1e-16_ohm_m2": 17.5, "lowest_plasma_frequency_eV": 2.96, "highest_plasma_frequency_eV": 4.07, "resistivity_times_mean_free_path_along_best_axis_1e-16_ohm_m2": 13.2, "resistivity_times_mean_free_path_along_worst_axis_1e-16_ohm_m2": 21.0}, "structure": {"cell": {"a": 7.904, "c": 7.801}, "sites": [["W", "6h", 0.4485, 0.897, 0.25], ["W", "12k", 0.2027, 0.4054, 0.5704], ["Co", "2a", 0, 0, 0], ["Al", "6h", 0.1102, 0.2204, 0.25], ["C", "6g", 0.5, 0, 0]], "relaxed_in": "r²SCAN", "starting_structure": "a calculated one from the Open Quantum Materials Database"}, "ground_state": {"method": "r²SCAN", "program": "dft", "energy_above_hull_meV_per_atom": 73, "magnetic_order": "antiferromagnetic"}, "notes_on_the_results": {"notes": ["The plasma frequency is 2.96 eV in the ab plane and 4.07 along c, with a root mean square of 3.37. On their own k-mesh, these sums have 0.46 states per eV and atom at the Fermi level.", "The resistivity times λ is 21.0 × 10⁻¹⁶ Ω m² in the ab plane and 13.2 along c, with a harmonic mean of 17.5."]}, "run_times": {"this_property": ["r²SCAN single point with band energies, 13 runs (32 atoms, 392 k-points, spin-polarised): from 98 s (bands at 34 k-points) to 6.1 min (bands at 320 k-points) on 16 vCPUs (Intel Xeon), summing to 45 min.", "BoltzTraP2, band interpolation and Boltzmann transport, 5 runs (32 atoms, 24 bands): from 5 s (88 irreducible k-points) to 20 s (1,212 irreducible k-points) on 4 vCPUs, summing to 43 s.", "Together these used 12 vCPU-hours."]}}